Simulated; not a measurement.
{"material": "amorphous SiO₂/largely crystalline HfO₂ with an oxide layer of 75% V and 25% Sn", "family": "dipole layers between amorphous silica and largely crystalline hafnia", "design": {"dopant": "Sn", "codopant": "V", "share": 75}, "added_cations_1e14_per_cm2": {"Sn": 1.81, "V": 5.44}, "method": "Learned potentials made this structure. NEP89 quenched the two films, and PET-MAD relaxed them, and then, with every mass set to 25 u, melted the middle of the stack at 5000 K, held it at 3200 K for 4.5 ps, cooled it to 1400 K in 9 ps and then to 100 K, and relaxed it. r²SCAN at 500 eV (PAW, Γ point, dipole correction) then relaxed it for up to 12 steps, towards 0.12 eV/Å. Atoms tagged 0 stayed where the potentials put them, and those tagged 2 moved as one body. The undoped stacks' and crystalline oxides' values were calculated beforehand in the DFT code, with the same PAW files. A threshold shift is the vacuum step of a blank, which is the same stack with a layer of HfO₂, less this stack's.", "check_against_measurements": "This method missed its check: for six elements, differences between mean shifts were 0.32 V off, where 0.25 was allowed and predicting no change gives 0.44. That supports a large change's direction, and not its size. The other quantities are unchecked. No measured shift was compared for Sn. No measured shift was compared for V.", "limits": "There is no silicon channel, gate metal or fixed charge, and the layer was put at the interface by hand. The potentials have no explicit long-range electrostatics. PET-MAD's energies favour large dipoles more than r²SCAN's do, so it probably exaggerates differences between layers. The slab's free faces can set its gap. The melt's height is fixed by an assumed volume for each oxide, which the added thickness mostly repeats.", "note": "This is one small glass. Its step scatters from glass to glass by 0.6 to 1.2 V, depending on the layer, so only the mean of many is a prediction. A state's shares are as the DFT code divides it among the atoms, and another division would give other shares.", "zero_of_the_shifts": "The blank only adds HfO₂ to HfO₂, which should shift nothing, yet its vacuum step lies 0.26 ± 0.05 V from that of the stack with no layer, for an unknown cause. So the zero of these shifts is unsure by about that much, and those from the blank were mostly more negative than the measured ones. This layer's mean shift is negative from the blank and positive from the stack with no layer, so the calculation doesn't show which way it moves a threshold.", "threshold_shift_of_all_cells_V": {"mean": -0.144, "standard_error": 0.078, "cells": 119, "mean_from_the_stack_with_no_layer": 0.134}, "r2SCAN": {"vacuum_step_hafnia_less_silica_eV": -0.463, "slab_gap_eV": 0.846, "highest_filled_state_shares": {"O": 0.95, "Si": 0.0, "Hf": 0.03, "V": 0.02, "Sn": 0.0}, "lowest_empty_state_shares": {"O": 0.48, "Si": 0.02, "Hf": 0.0, "V": 0.15, "Sn": 0.35}, "threshold_shift_V": -1.443, "largest_force_left_eV_per_angstrom": 1.422, "dopants": {"Sn": {"effective_coordination_number": 4.22, "oxygen_bond_angstrom": 2.001, "share_of_its_oxygens_on_Si": 0.11, "share_of_its_oxygens_on_Hf": 0.44}, "V": {"effective_coordination_number": 3.9, "oxygen_bond_angstrom": 1.737, "share_of_its_oxygens_on_Si": 0.08, "share_of_its_oxygens_on_Hf": 0.5}}, "Si_O_Si_bridges": 46, "oxygens_on_one_Si": 4, "O_O_bonds": 0}, "structure_from_the_learned_potentials": {"cell_angstrom": [10.5, 10.5, 30.0], "elements": "O O O O O Si O Si O O O O Si O Si O Si O Si O O O O Si O Si Si Si O Si O O O Si O Si Si O Si Si O O Si O O Si O Si O O O O O O O Si Si O O O O Si O O O O O O Si O O Si O Hf O O O O Hf Hf O O Hf O O Hf O O Hf O Hf O O O O O Hf O Hf O O O O O O O Hf O O O Hf Hf Hf O O Hf O Hf Hf O O O Hf Hf Hf O O O O O O Hf Hf Hf O O Hf O O O O O O Hf V O V O O O V O O O O O O O V V Sn O O O O O O O O V Sn", "tags": "000101110101011001100000000101101110000000101101110011000101111110111101122221211211221121212222121122221221211221121212221111222112111211111212111111111111111111111111111", "positions_angstrom": [[1.98, 3.914, 8.0], [7.871, 2.614, 8.117], [5.545, 5.747, 6.621], [5.064, 7.964, 10.413], [4.013, 0.08, 6.041], [2.253, 2.238, 11.319], [5.405, 4.392, 10.794], [0.799, 4.843, 11.625], [9.98, 6.447, 5.24], [8.806, 2.893, 13.092], [4.756, 4.007, 8.389], [4.91, 9.421, 12.628], [0.583, 4.335, 8.729], [6.845, 9.814, 9.961], [4.058, 8.725, 11.453], [0.914, 9.46, 8.979], [7.845, 2.907, 6.502], [1.022, 3.234, 11.648], [2.105, 10.423, 9.574], [8.814, 4.104, 5.981], [8.344, 1.584, 5.667], [6.611, 7.559, 8.298], [1.002, 4.284, 5.586], [5.262, 9.753, 6.657], [1.362, 9.98, 6.465], [8.335, 0.04, 6.189], [10.143, 5.045, 6.08], [6.895, 0.817, 10.597], [5.351, 8.254, 6.034], [5.586, 4.68, 12.376], [2.907, 6.601, 14.604], [2.798, 0.661, 8.293], [9.858, 5.179, 12.258], [5.815, 0.021, 13.405], [2.92, 1.856, 12.727], [9.176, 7.733, 5.878], [5.084, 4.227, 6.82], [10.095, 8.07, 7.175], [2.203, 3.553, 6.411], [0.196, 9.522, 7.53], [6.27, 3.27, 6.252], [4.989, 9.603, 8.244], [3.988, 2.369, 13.87], [9.394, 0.018, 7.444], [8.407, 1.317, 10.259], [4.861, 3.234, 9.83], [2.123, 1.965, 6.106], [3.164, 6.424, 13.029], [6.685, 0.718, 12.2], [5.797, 1.877, 9.952], [6.756, 10.362, 6.528], [8.835, 9.25, 5.26], [2.983, 7.778, 12.166], [6.758, 9.953, 14.611], [10.26, 2.956, 8.902], [2.582, 0.539, 6.694], [6.294, 7.138, 6.751], [3.214, 9.699, 10.481], [7.734, 7.048, 6.07], [4.69, 5.957, 12.794], [8.416, 3.861, 10.552], [8.542, 4.186, 12.184], [7.16, 4.935, 12.584], [2.026, 5.439, 12.456], [1.486, 1.016, 10.585], [10.331, 5.324, 7.682], [3.36, 2.842, 10.311], [0.855, 5.218, 10.048], [8.753, 2.695, 9.481], [4.168, 4.617, 18.649], [3.7, 4.014, 6.003], [5.906, 8.703, 9.247], [8.748, 2.337, 21.136], [1.758, 7.34, 23.233], [5.256, 0.658, 24.76], [0.008, 0.971, 22.934], [5.255, 3.465, 24.698], [8.838, 3.942, 16.907], [8.759, 2.09, 23.228], [3.587, 4.13, 20.627], [7.417, 1.905, 15.736], [1.756, 0.658, 24.755], [1.538, 6.407, 19.307], [9.193, 0.218, 14.648], [5.26, 8.718, 24.706], [5.259, 7.342, 23.237], [10.438, 1.904, 16.081], [9.961, 2.368, 18.878], [3.509, 10.006, 24.332], [1.682, 4.768, 20.675], [0.01, 10.008, 24.33], [0.504, 4.45, 16.08], [3.508, 0.972, 22.94], [8.758, 5.905, 24.758], [5.253, 5.904, 24.76], [7.012, 8.75, 22.755], [10.376, 3.657, 20.551], [0.008, 6.224, 22.938], [3.858, 3.353, 17.078], [1.578, 7.555, 21.189], [1.756, 5.904, 24.753], [3.508, 6.225, 22.938], [1.754, 3.465, 24.693], [7.007, 6.226, 22.945], [1.35, 2.228, 21.037], [3.501, 3.494, 22.743], [0.005, 4.754, 24.322], [5.016, 9.982, 20.601], [0.008, 8.745, 22.752], [8.72, 7.65, 21.116], [8.741, 6.343, 19.364], [3.504, 4.754, 24.324], [5.257, 2.09, 23.231], [6.997, 4.899, 18.862], [1.964, 10.135, 20.791], [7.009, 10.008, 24.336], [5.593, 2.248, 21.076], [1.757, 2.09, 23.224], [6.97, 8.938, 20.621], [1.761, 8.716, 24.702], [8.756, 3.466, 24.697], [0.003, 3.496, 22.739], [1.809, 1.174, 19.423], [5.391, 6.258, 19.362], [0.187, 9.025, 20.545], [8.476, 5.632, 14.809], [7.006, 3.499, 22.745], [7.008, 0.975, 22.946], [8.76, 8.717, 24.71], [10.431, 5.042, 18.943], [7.02, 10.484, 19.26], [7.006, 4.755, 24.329], [7.132, 3.626, 20.631], [3.465, 8.578, 20.534], [8.86, 10.134, 20.57], [8.763, 0.659, 24.757], [5.291, 1.122, 19.422], [7.052, 7.512, 19.199], [5.461, 4.896, 20.942], [3.468, 6.411, 20.1], [8.73, 4.91, 20.861], [3.516, 8.748, 22.75], [0.067, 0.041, 19.029], [8.759, 7.344, 23.238], [8.818, 0.732, 19.085], [0.222, 6.953, 15.571], [7.913, 0.337, 15.678], [8.628, 6.562, 17.261], [7.327, 2.317, 18.951], [5.379, 7.568, 21.117], [9.388, 5.617, 16.097], [8.565, 0.171, 17.421], [4.998, 3.426, 13.183], [2.199, 6.135, 17.327], [2.174, 8.398, 18.942], [10.329, 7.591, 19.163], [2.237, 8.657, 16.338], [5.222, 2.018, 17.537], [3.613, 9.142, 17.524], [1.847, 7.049, 15.949], [6.944, 3.407, 17.245], [1.81, 2.749, 17.79], [3.53, 2.331, 19.691], [3.259, 2.912, 15.177], [3.469, 0.151, 18.485], [4.595, 8.084, 18.525], [4.871, 1.061, 14.17], [4.65, 9.546, 16.387], [5.481, 4.314, 16.328], [0.16, 3.148, 17.118], [10.383, 1.817, 13.848]]}, "structure_after_r2SCAN": {"cell_angstrom": [10.5, 10.5, 30.0], "elements": "O O O O O Si O Si O O O O Si O Si O Si O Si O O O O Si O Si Si Si O Si O O O Si O Si Si O Si Si O O Si O O Si O Si O O O O O O O Si Si O O O O Si O O O O O O Si O O Si O Hf O O O O Hf Hf O O Hf O O Hf O O Hf O Hf O O O O O Hf O Hf O O O O O O O Hf O O O Hf Hf Hf O O Hf O Hf Hf O O O Hf Hf Hf O O O O O O Hf Hf Hf O O Hf O O O O O O Hf V O V O O O V O O O O O O O V V Sn O O O O O O O O V Sn", "tags": "000101110101011001100000000101101110000000101101110011000101111110111101122221211211221121212222121122221221211221121212221111222112111211111212111111111111111111111111111", "positions_angstrom": [[1.98, 3.914, 8.0], [7.871, 2.614, 8.117], [5.545, 5.747, 6.621], [5.142, 8.026, 10.436], [4.013, 0.08, 6.041], [2.268, 2.209, 11.418], [5.406, 4.51, 10.695], [0.848, 4.77, 11.708], [9.98, 6.447, 5.24], [8.656, 3.031, 12.846], [4.756, 4.007, 8.389], [4.806, 9.461, 12.649], [0.583, 4.335, 8.729], [6.893, 9.892, 9.866], [4.055, 8.723, 11.431], [0.914, 9.46, 8.979], [7.845, 2.907, 6.502], [0.95, 3.112, 11.994], [2.094, 10.437, 9.574], [8.814, 4.104, 5.981], [8.344, 1.584, 5.667], [6.611, 7.559, 8.298], [1.002, 4.284, 5.586], [5.262, 9.753, 6.657], [1.362, 9.98, 6.465], [8.335, 0.04, 6.189], [10.143, 5.045, 6.08], [6.866, 0.871, 10.555], [5.351, 8.254, 6.034], [5.632, 4.728, 12.275], [2.96, 6.763, 14.547], [2.798, 0.661, 8.293], [9.898, 5.237, 12.198], [5.839, -0.001, 13.367], [3.024, 1.807, 12.76], [9.176, 7.733, 5.878], [5.084, 4.227, 6.82], [10.095, 8.07, 7.175], [2.203, 3.553, 6.411], [0.196, 9.522, 7.53], [6.27, 3.27, 6.252], [4.989, 9.603, 8.244], [4.194, 2.398, 13.766], [9.394, 0.018, 7.444], [8.373, 1.442, 10.31], [4.806, 3.286, 9.843], [2.123, 1.965, 6.106], [3.185, 6.405, 13.006], [6.634, 0.703, 12.13], [5.728, 1.921, 9.952], [6.756, 10.362, 6.528], [8.835, 9.25, 5.26], [2.997, 7.67, 12.022], [6.909, 9.919, 14.435], [10.26, 2.956, 8.902], [2.582, 0.539, 6.694], [6.294, 7.138, 6.751], [3.194, 9.692, 10.468], [7.734, 7.048, 6.07], [4.694, 5.894, 12.839], [8.43, 4.037, 10.398], [8.515, 4.406, 11.997], [7.176, 5.161, 12.442], [2.072, 5.32, 12.544], [1.503, 1.045, 10.607], [10.331, 5.324, 7.682], [3.294, 2.958, 10.416], [0.954, 5.038, 10.123], [8.748, 2.752, 9.456], [4.307, 4.884, 18.418], [3.7, 4.014, 6.003], [5.947, 8.736, 9.23], [8.848, 2.414, 20.889], [1.779, 7.544, 23.064], [5.276, 0.861, 24.592], [0.028, 1.174, 22.766], [5.275, 3.668, 24.53], [9.232, 4.093, 16.651], [8.779, 2.294, 23.059], [3.668, 4.413, 20.464], [7.796, 2.008, 15.594], [1.776, 0.861, 24.587], [1.572, 6.75, 19.148], [9.523, 0.284, 14.221], [5.28, 8.921, 24.538], [5.28, 7.545, 23.068], [11.049, 2.256, 15.536], [10.782, 2.864, 18.626], [3.529, 10.21, 24.163], [1.767, 5.046, 20.516], [0.03, 10.212, 24.162], [0.858, 4.889, 15.948], [3.528, 1.176, 22.772], [8.779, 6.109, 24.589], [5.274, 6.108, 24.592], [7.032, 8.953, 22.587], [10.548, 3.974, 20.378], [0.028, 6.428, 22.77], [4.344, 3.678, 16.798], [1.589, 7.836, 20.992], [1.777, 6.108, 24.585], [3.528, 6.428, 22.769], [1.775, 3.668, 24.524], [7.028, 6.429, 22.776], [1.392, 2.463, 20.93], [3.522, 3.698, 22.574], [0.026, 4.957, 24.154], [5.034, 10.217, 20.468], [0.028, 8.948, 22.584], [8.747, 7.857, 20.942], [8.799, 6.603, 19.201], [3.524, 4.958, 24.156], [5.277, 2.294, 23.063], [7.101, 5.068, 18.664], [1.871, 10.374, 20.528], [7.03, 10.211, 24.168], [5.679, 2.496, 20.807], [1.777, 2.293, 23.056], [6.943, 9.138, 20.494], [1.782, 8.919, 24.533], [8.777, 3.67, 24.528], [0.023, 3.699, 22.571], [1.78, 1.485, 19.268], [5.436, 6.524, 19.151], [0.097, 9.286, 20.487], [8.735, 5.738, 14.606], [7.026, 3.702, 22.577], [7.028, 1.179, 22.778], [8.78, 8.92, 24.541], [10.503, 5.424, 18.806], [7.097, 10.771, 19.122], [7.026, 4.959, 24.161], [7.18, 3.913, 20.441], [3.478, 8.814, 20.378], [8.735, 10.382, 20.853], [8.783, 0.862, 24.589], [5.175, 1.33, 19.264], [7.093, 7.748, 19.027], [5.546, 5.163, 20.743], [3.526, 6.658, 19.922], [8.808, 5.087, 20.694], [3.537, 8.952, 22.582], [-0.238, 0.439, 19.027], [8.78, 7.547, 23.069], [8.674, 1.034, 19.494], [0.264, 7.288, 15.506], [8.105, 0.325, 15.422], [8.624, 6.679, 17.078], [7.885, 2.598, 18.779], [5.399, 7.796, 20.946], [9.559, 5.863, 15.954], [8.552, -0.205, 16.863], [5.243, 3.32, 12.931], [2.339, 6.495, 17.241], [2.296, 8.669, 18.701], [10.337, 7.955, 19.002], [2.325, 8.936, 16.125], [5.568, 2.311, 17.511], [3.658, 9.407, 17.38], [1.909, 7.327, 15.846], [7.366, 3.536, 17.029], [2.296, 3.067, 17.274], [3.525, 2.589, 19.56], [3.593, 3.206, 14.987], [3.449, 0.465, 18.273], [4.679, 8.421, 18.432], [5.011, 1.093, 14.205], [4.728, 9.754, 16.251], [5.962, 4.487, 16.045], [0.698, 3.49, 16.837], [9.988, 2.16, 13.922]]}, "run_times": ["melt and quench of 2 cells with the learned potential PET-MAD, 64 runs (171 atoms): 2,137 to 6,844 s each on 4 vCPUs (AMD EPYC, Intel Xeon).", "r²SCAN relaxation, 128 runs (171 atoms): 112 to 1,856 s each on 16 vCPUs (AMD EPYC, Intel Xeon).", "HSE06 single point, 4 runs (171 atoms): 634 to 1,281 s each on 16 vCPUs (AMD EPYC, Intel Xeon)."]}